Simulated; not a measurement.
{"formula": "NaLiTlF5", "space_group": "C2/c", "property": "spin–orbit splittings at the band edges", "method": {"name": "r²SCAN with spin–orbit coupling", "program": "dft", "known_error": "In our tests on 11 semiconductors with no atom heavier than tellurium, r²SCAN's split-off energies were typically 5% under the measured ones (in Carrier and Wei, arXiv:cond-mat/0403409), while its gaps are usually too narrow, and its spin splittings have had only one test against measurement (Sakano et al., arXiv:1205.3005)."}, "notes": ["The bands, and so the gap, were made self-consistent with spin–orbit coupling, with no atom moved.", "The crystal has an inversion, which with time reversal keeps every level twofold, so no band's spins are split.", "Coordinates of k are in the reciprocal axes of the conventional cell.", "The remaining notes are on the crystal's structure and ground state.", "The gap of a halide in r²SCAN is typically 25 to 35% too narrow, by our tests."], "structure": {"cell": {"a": 6.752, "b": 9.407, "c": 7.82, "beta": 112.34}, "sites": [["Na", "4e", 0, 0.3573, 0.25], ["Li", "4e", 0, 0.687, 0.25], ["Tl", "4a", 0, 0, 0], ["F", "4e", 0, 0.1119, 0.25], ["F", "8f", 0.1394, 0.1899, 0.6495], ["F", "8f", 0.1709, 0.4401, 0.926]], "relaxed_in": "r²SCAN", "starting_structure": "a calculated one from the Alexandria database"}, "values": {"r²SCAN_gap_without_the_coupling_eV": 3.87, "r²SCAN_gap_with_the_coupling_eV": 3.86, "valence_top_at": "zone-boundary point k = (0.5, 0.5, 0)", "conduction_bottom_at": "Γ", "valence_spin_splitting_meV": 0, "valence_spin_splitting_coefficient_α_eV_Å": 0, "conduction_spin_splitting_meV": 0, "conduction_spin_splitting_coefficient_α_eV_Å": 0}, "ground_state": {"method": "r²SCAN", "program": "dft", "energy_above_hull_meV_per_atom": 44, "magnetic_order": "none"}, "notes_on_the_results": {"notes": ["Without the coupling, neither edge is a threefold level that lies clear of the other bands, so no split-off energy is given."]}, "run_times": {"this_property": ["r²SCAN+SOC single point with band energies (16 atoms, 45 k-points, with a search for the band edges over many further k-points): 21 s on 16 vCPUs (Intel Xeon)."]}}